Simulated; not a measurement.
{"formula": "Na4In3RuO8", "space_group": "R-3m", "property": "magnetic ground state among collinear orders", "method": {"name": "r²SCAN", "program": "dft", "known_error": "On insulators without a U in our tests, it told rightly whether a magnet has a net moment or is an antiferromagnet in 124 of 135, missed measured ordered moments by 0.4 μB on average, and gave an order to 9 of 22 that really have none. Its competing phases and elements may have used any of our builds. Put on one zero, their energies agreed within 0.13 meV per atom in nine of ten, but about one magnetic run in fifty ended in another state."}, "notes": ["The moments are spins alone, and a site's is that within a sphere whose radius is about 0.4 of its atom's shortest bond. That holds only a third to three quarters of a 4d or 5d ion's spin."], "caution": "Some of these results are doubtful; see the notes after them.", "structure": {"cell": {"a": 6.426, "c": 16.119}, "sites": [["Na", "3a", 0, 0, 0], ["Na", "9e", 0.5, 0, 0], ["In", "9d", 0.5, 0, 0.5], ["Ru", "3b", 0, 0, 0.5], ["O", "6c", 0, 0, 0.2391], ["O", "18h", 0.1615, 0.8385, 0.5699]], "relaxed_in": "r²SCAN", "starting_structure": "a calculated one from the Alexandria database"}, "values": {"magnetic_order": "ferromagnetic", "kind_of_order_is_decided_in_this_method": false, "net_moment_μB_per_formula_unit": 1.0, "magnetisation_T": 0.061, "site_moments_μB": {"Ru": 0.68}}, "ground_state": {"method": "r²SCAN", "program": "dft", "energy_above_hull_meV_per_atom": 37}, "notes_on_the_results": {"notes": ["The lowest orders that were compared lie within 1 meV per magnetic atom of each other, so in this method the crystal would order only below about 10 K, if at all, unless other pairs of spins couple more strongly.", "The magnetic order is undecided, since the lowest states are too close to rank with confidence. One of them has opposed spins and no net moment, and the values are for another.", "This is the lowest state found from five collinear starts. With the full k-points, and relaxed only where that promised a gain, the best other state, in which the share of Ru–Ru pairs that are opposed is 2/3 at 6.43 Å and 2/3 at 6.53 Å, lies within 0.1 meV per Ru of it. The gap depends on the order: in r²SCAN and on the same k-points, another state, with opposed spins and no net moment, has a gap that is 0.24 eV wider.", "Without a U, the gap in r²SCAN of a compound with moments on an open d shell can be several times too narrow.", "The ground state leaves out spin–orbit coupling, which is strong on Ru, and can change or remove the moments, and with them the order and any gap."]}}